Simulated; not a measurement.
{"formula": "K3Mg2CdCl9", "space_group": "P-3m1", "property": "band gap", "method": {"name": "HSE06, without phonons or spin–orbit coupling, but for the values that name the coupling", "program": "dft"}, "values": {"band_gap_eV": 4.87, "gap_type": "indirect", "valence_top_at": "A", "conduction_bottom_at": "Γ", "least_direct_gap_eV": 5.04, "least_direct_gap_at": "Γ", "band_gap_with_spin_orbit_eV": 4.85}, "structure": {"cell": {"a": 7.083, "c": 8.687}, "sites": [["K", "1a", 0, 0, 0], ["K", "2d", "1/3", "2/3", 0.3343], ["Mg", "2d", "1/3", "2/3", 0.84], ["Cd", "1b", 0, 0, 0.5], ["Cl", "3e", 0.5, 0, 0], ["Cl", "6i", 0.1706, 0.8294, 0.673]], "relaxed_in": "r²SCAN+rVV10", "starting_structure": "a calculated one from the Alexandria database"}, "ground_state": {"method": "r²SCAN+rVV10", "program": "dft", "energy_above_hull_meV_per_atom": 40, "band_gap_eV": 4.15, "magnetic_order": "none"}, "notes_on_the_results": {"notes": ["The gap with spin–orbit coupling is HSE06's, less the 0.02 eV that the coupling takes from the gap in r²SCAN on this structure."], "on_the_method": {"known_error": "In our tests on ten ionic halides to which it gave 4 to 6 eV, HSE06 was 1.1 to 2.6 eV narrower than the measured band gap."}}, "run_times": {"this_property": ["HSE06 single point with band energies (15 atoms, 18 k-points, bands at 2 k-points): 29 s on 16 vCPUs (Intel Xeon).", "r²SCAN single point, 2 runs (15 atoms): 12 s (36 k-points) and 18 s (135 k-points) on 4 vCPUs (Intel Xeon).", "r²SCAN single point with band energies, 2 runs (15 atoms, 36 k-points): 11 s (bands at 6 k-points) and 16 s (bands at 25 k-points) on 4 vCPUs (Intel Xeon).", "r²SCAN+SOC single point with band energies (15 atoms, 36 k-points, with a search for the band edges over many further k-points): 23 s on 16 vCPUs (Intel Xeon).", "Together these used 18 vCPU-minutes.", "Of these, the runs added for a study of the band edges with spin–orbit coupling (methods run: r²SCAN, r²SCAN+SOC) used 9.9 vCPU-minutes.", "A calculation may also rest on runs that weren't added for it."]}}